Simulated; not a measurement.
{"formula": "BiSb7Te12", "space_group": "C2/m", "property": "point defect", "of": {"defect": "interstitial Te"}, "method": {"name": "DD-RSH-CAM supercell at one k-point, with the atoms held where r²SCAN+rVV10 left them after a search in PBEsol, and corrected for its size", "program": "VASP 6.6.1, with our DFT code for the band gap and the permittivities, and pydefect 0.10.1 for the correction", "known_error": "This sort of defect wasn't checked systematically, but donors' levels deeper than 0.1 eV were 0.4 eV from measured ones on average, and anion vacancies' 0.2 eV."}, "notes": ["Those differ slightly, which adds to the error of any difference between the runs, and can by itself fail a check.", "Only its likeliest places were calculated, so a lower one may have been missed. Only the nearest neighbours are listed, so longer bonds may be left out.", "The remaining notes are on the crystal's structure and ground state.", "The ground state's band edges weren't searched for again with spin–orbit coupling, so its gap with that may be too wide. The ground state's two gaps alone don't show whether spin–orbit coupling has inverted the bands.", "Without spin–orbit coupling, the gap in r²SCAN+rVV10 of a compound of Pb, Bi or Po can be far wider than the real one, as it is in PbTe and Bi₂Te₃.", "With spin–orbit coupling a gap in r²SCAN+rVV10 is usually too narrow, unless the bands are inverted, so it needn't be nearer the real one than the gap without."], "caution": "Some of these results are doubtful; see the notes after them.", "structure": {"cell": {"a": 14.898, "b": 17.192, "c": 11.474, "beta": 115.62}, "sites": [["Bi", "4i", 0.1035, 0, 0.8066], ["Sb", "4i", 0.3949, 0, 0.1879], ["Sb", "8j", 0.1004, 0.2498, 0.8055], ["Sb", "8j", 0.146, 0.375, 0.1919], ["Sb", "8j", 0.1477, 0.1257, 0.1908], ["Te", "2a", 0, 0, 0], ["Te", "2b", 0, 0.5, 0], ["Te", "4g", 0, 0.2499, 0], ["Te", "4i", 0.2198, 0, 0.6411], ["Te", "4i", 0.2852, 0, 0.3531], ["Te", "8j", 0.0341, 0.3754, 0.3547], ["Te", "8j", 0.0393, 0.1284, 0.3591], ["Te", "8j", 0.215, 0.2503, 0.6455], ["Te", "8j", 0.2491, 0.3741, -0.0004]], "relaxed_in": "r²SCAN+rVV10", "starting_structure": "an ordered model of a disordered alloy, made by putting other elements into a structure from the Materials Project or the Crystallography Open Database and relaxing it with the learned potential PET-OMat"}, "values": {"host_band_gap_eV": 0.33, "stable_charges": [0], "further_charges_may_be_stable": true, "transition_levels": []}, "ground_state": {"method": "r²SCAN+rVV10", "program": "our DFT code", "energy_above_hull_meV_per_atom": 0, "magnetic_order": "none"}, "notes_on_the_results": {"notes": ["Charges from 0 to −2 were calculated, in a supercell of 80 atoms whose images lie 13.7 Å apart. There, at one mean-value k-point, away from Γ, VASP relaxed nine defect structures with PBEsol, and then, with r²SCAN+rVV10, the best at each charge that the defect held. A relaxation stops, often at its first step in the second functional, once it is predicted to gain under 4 meV more in the first or 8 meV in the second, and that gain is counted. One that runs out of steps may have up to 50 meV left. The size correction (after Kumagai and Oba) uses a static permittivity of 24 to over 200 by axis, from our DFT code's perturbation theory with r²SCAN. That functional gives this crystal a direct gap of only 0.34 eV, so the permittivity is a rough one, from a coarse k-mesh that avoids the points of high symmetry.", "VASP then ran DD-RSH-CAM on three of the defect's structures and on the perfect cell, with the atoms held. Those are the states that were stable in r²SCAN or might become so, and the hybrid hasn't tested any other charge. The valence-band top is the perfect cell's highest level, moved by r²SCAN's step from its k-point to the true top, and the gap of 0.3 eV is DD-RSH-CAM's by our DFT code. These values leave out spin–orbit coupling, which narrows the ground state's gap by 0.14 eV. DD-RSH-CAM's share of exact exchange falls from 100% at short range to 3% at long range, which is the inverse of the crystal's electronic permittivity, and is half way between at 0.4 Å.", "The defect is neutral at every Fermi level, with no level found in the gap. No positive state was found to be stable in the gap. No negative state was found to be stable in the gap (though the crossing (0/−2) lies only 0.19 eV inside the conduction band).", "Counting from the valence-band top, the study from r²SCAN+rVV10's energies, in HSE06's gap of 0.5 eV, has no level in the gap.", "At a charge of 0, it has 3 Te at 2.76 to 3.24 Å, 1 Sb at 2.84 Å and 1 Bi at 3.30 Å, and one Te atom has moved 1.4 Å away from it.", "No run was made at a positive charge, since the search stops where PBEsol shows no level of the defect's own for more holes, so such a state isn't ruled out. Not every starting structure settled in the search for a distortion that traps a hole at a charge of −2, so a lower state at a charge of −1 may have been missed."]}, "run_times": {"this_property": ["Our DFT code, r²SCAN DFPT permittivity and Born charges with their ground state (40 atoms, 36 k-points, further k-points of its own for the field's response): 40 min on 16 vCPUs (AMD EPYC).", "Our DFT code, RPA@r²SCAN dielectric matrix at one q-point with its ground state (40 atoms, 1 k-point, 5,527 empty bands, 100 eV screening cutoff): 25 min on 16 vCPUs (AMD EPYC).", "Our DFT code, DD-RSH-CAM single point (40 atoms, 4 k-points): 5.2 min on 32 vCPUs (AMD EPYC).", "Our DFT code, DD-RSH-CAM's screened stand-in single point with band energies (40 atoms, 4 k-points, bands at 5 k-points): 15 min on 32 vCPUs (AMD EPYC).", "Our DFT code, r²SCAN single point (40 atoms, 8 k-points): 31 s on 4 vCPUs (Intel Xeon).", "Our DFT code, r²SCAN single point (40 atoms, 36 k-points): 30 s on 16 vCPUs (AMD EPYC).", "Our DFT code, r²SCAN single point with band energies, 4 runs (40 atoms, 3×3×3 k-mesh): from 37 s (bands at 30 k-points) to 77 s (bands at 59 k-points) on 16 vCPUs (AMD EPYC), summing to 3.2 min.", "Our DFT code, r²SCAN single point with band energies (40 atoms, 18 k-points, bands at 4 k-points): 75 s on 4 vCPUs (Intel Xeon 6975P-C).", "Our DFT code, HSE06 single point with band energies (40 atoms, 4 k-points, bands at 5 k-points): 10 min on 32 vCPUs (AMD EPYC).", "Our DFT code, r²SCAN DFPT permittivity and Born charges with their ground state (40 atoms, 9 k-points): 3.4 min on one H100 GPU.", "Our DFT code, r²SCAN DFPT Γ-point phonons with their ground state (40 atoms, 9 k-points): 11 s on one H100 GPU.", "pydefect, finite-size charge corrections, 12 runs: 2 to 6 s each on 4 vCPUs, summing to 42 s.", "Its runs, timed or not, include those on the perfect crystal, and the semilocal search for the defect's structures."]}}